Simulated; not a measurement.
{"formula": "YRh2", "space_group": "Fd-3m", "property": "surface energy and work function", "of": {"face": "(1 0 0)", "termination": "half a plane of Rh, with Y at 0.94 Å beneath it as cut"}, "method": {"name": "r²SCAN on a slab", "program": "dft", "known_error": "In our r²SCAN tests, work functions were 0.2 eV too low on average and up to 0.7 (37 faces of 16 crystals), and five elements' mean surface energies within 21% of measurement; compounds' are untested."}, "notes": ["The surface stress is rough: in our test on one face of a metal, it went from 0.8 to 1.9 N/m with the mesh and the thickness.", "The cut leaves half of one plane on each side, and a face that ends in a whole plane can have very different values.", "The cut breaks 35.6 Y–Rh (3.11 Å), 14.2 Rh–Rh (2.65 Å) and 7.1 Y–Y (3.25 Å) bonds per nm², for the two new faces together.", "The slab is bare and stoichiometric. A learned potential (PET-OMat) chose its cut and starting positions, from which r²SCAN relaxed it. A reconstruction may have been missed, and no other thickness was tried."], "structure": {"origin_choice": 2, "cell": {"a": 7.499}, "sites": [["Y", "8a", 0.125, 0.125, 0.125], ["Rh", "16d", 0.5, 0.5, 0.5]], "relaxed_in": "r²SCAN", "starting_structure": "a measured one from the Crystallography Open Database", "slab": {"atoms": 48, "thickness_A": 15.0, "surface_cell": {"a": 5.3, "b": 10.6, "gamma": 90.0}}}, "values": {"surface_energy_J_per_m2": 1.98, "work_function_eV": 3.71, "tensile_surface_stress_averaged_over_directions_N_per_m": 2.2, "outer_atoms_move_out_from_slab_middle_A": {"Rh": -0.19}}, "ground_state": {"method": "r²SCAN", "program": "dft", "energy_above_hull_meV_per_atom": 0, "magnetic_order": "none"}, "notes_on_the_results": {"notes": ["Another cut of this face gives 2.02 J/m², as the mean of its two sides.", "Another cut of this face gives 1.88 J/m²."]}, "run_times": {"this_property": ["The learned potential PET-OMat, first guess at the structure, which DFT may not use (6 atoms): 15 s on 4 vCPUs (AMD EPYC).", "The learned potential PET-OMat, screening and relaxations of candidate slabs, 4 runs (at most 112 atoms): from 44 s (1 face) to 3.5 min (7 faces) on 16 vCPUs (AMD EPYC), summing to 5.7 min.", "r²SCAN relaxation in a fixed cell, 2 runs (cell with vacuum, 4 steps): 69 s (24 atoms, 49 k-points) and 3.7 min (30 atoms, 35 k-points) on 4 vCPUs (Intel Xeon 6975P-C).", "r²SCAN relaxation in a fixed cell (48 atoms, 28 k-points, cell with vacuum, 6 steps): 7 s on one H100 GPU.", "r²SCAN relaxation in a fixed cell, 5 runs (cell with vacuum): from 29 s (24 atoms, 49 k-points, 5 steps) to 89 s (48 atoms, 28 k-points, 5 steps) on 16 vCPUs (AMD EPYC), summing to 4.8 min.", "r²SCAN single point, 7 runs: from 40 s (6 atoms, 2,178 k-points) to 8.0 min (30 atoms, 88 k-points, cell with vacuum) on 4 vCPUs, summing to 17 min.", "r²SCAN single point, 2 runs (48 atoms, cell with vacuum): 5 s (64 k-points) and 6 s (66 k-points) on one H100 GPU.", "r²SCAN single point, 5 runs: from 38 s (24 atoms, 121 k-points, cell with vacuum) to 81 s (48 atoms, 66 k-points, cell with vacuum) on 16 vCPUs (AMD EPYC), summing to 5.1 min.", "Together these used 5.7 vCPU-hours and 18 s of an H100.", "These runs were for 8 cuts of its faces together."]}}